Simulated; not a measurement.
{"formula": "Mn2O3(OH)", "space_group": "Pmc2_1", "property": "magnetic ground state among collinear orders", "method": {"name": "r²SCAN+U (U = 1.7 eV on Mn)", "program": "dft", "known_error": "On oxides and halides with a U in our tests, it told rightly whether a magnet has a net moment or is an antiferromagnet in 158 of 184, missed measured ordered moments by 0.3 μB on average, and gave an order to 10 of 11 that really have none. Its competing phases and elements may have used any of our builds. Put on one zero, their energies agreed within 0.13 meV per atom in nine of ten, but about one magnetic run in fifty ended in another state."}, "notes": ["The moments are spins alone, and a site's is that within a sphere whose radius is about 0.4 of its atom's shortest bond.", "A label such as Mn1 counts that element's sites, in the structure's order.", "In our tests on oxides, the gap in r²SCAN with a U missed measured ones by 0.5 eV on average, and was about as often too wide as too narrow."], "caution": "Some of these results are doubtful; see the notes after them.", "values": {"magnetic_order": "antiferromagnetic", "kind_of_order_is_decided_in_this_method": true, "net_moment_μB_per_formula_unit": 0.0, "site_moments_μB": {"Mn1": [3.3, -3.3], "Mn2": [2.55, -2.55], "O4": [0.05, -0.05]}, "list_of_orders": [{"order": "spins opposed in none of the Mn1–Mn1 pairs at 2.88 Å, all of the Mn1–Mn2 pairs at 3.42 Å, none at 3.66 Å and all of the Mn1–Mn1 pairs at 4.48 Å", "energy_meV_per_magnetic_atom": -15.7}, {"order": "the ground state's order (spins opposed in none of the Mn1–Mn1 pairs at 2.88 Å, all of the Mn1–Mn2 pairs at 3.42 Å, all at 3.66 Å and none of the Mn1–Mn1 pairs at 4.48 Å)", "energy_meV_per_magnetic_atom": -13.6}, {"order": "parallel spins", "energy_meV_per_magnetic_atom": 0}, {"order": "spins opposed in all of the Mn1–Mn1 pairs at 2.88 Å, half of the Mn1–Mn2 pairs at 3.42 Å, half at 3.66 Å and none of the Mn1–Mn1 pairs at 4.48 Å", "energy_meV_per_magnetic_atom": 3.9}]}, "structure": {"cell": {"a": 2.87, "b": 4.472, "c": 10.158}, "sites": [["Mn", "2a", 0, 0.2365, 0], ["Mn", "2b", 0.5, 0.2178, 0.2713], ["O", "2a", 0, 0.0245, 0.697], ["O", "2a", 0, 0.4534, 0.3276], ["O", "2b", 0.5, 0.0219, 0.9205], ["O", "2b", 0.5, 0.4085, 0.1018], ["H", "2a", 0, 0.2357, 0.7276]], "relaxed_in": "r²SCAN+U (U = 1.7 eV on Mn)", "starting_structure": "a calculated one from the Alexandria database"}, "ground_state": {"method": "r²SCAN+U", "program": "dft", "energy_above_hull_meV_per_atom": 6}, "notes_on_the_results": {"notes": ["By their coarse meshes of k-points, the list's energies can be several meV off.", "Spins are parallel out to 3.11 Å, and opposed in all of the Mn1–Mn2 pairs at 3.40 Å and in all at 3.66 Å. The spins form alternating (010) layers, 2.0 to 2.4 Å apart.", "This is the lowest state found from 20 collinear starts. The list's distances and energies, per Mn, are from rougher runs with fewer k-points, on the structure relaxed from parallel spins. With the two compared states relaxed and with the full k-points, this state lies 18.8 meV per Mn below parallel spins. The order that is lowest in the list has no final run to set against this one, so the pattern of the opposed spins is in doubt. The list leaves out further states, from +3.1 up.", "The electrons with a U may settle in several states, and this is the lowest that a search found in this cell."]}}